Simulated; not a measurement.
{"formula": "MgAlSi", "space_group": "Pnma", "property": "optical response and colour of a metal", "method": {"name": "r²SCAN", "program": "dft", "known_error": "In our tests on 21 metals, its reflectance near 633 nm missed the measured one by 4 percentage points in the median, but by 19 to 28 in copper, TiN and AuAl₂, and in an earlier test by 38 in VN."}, "notes": ["The spectrum is that of independent particles, without local fields or spin–orbit coupling. The free electrons' damping isn't calculated, but taken as 0.1 eV. The transitions between bands are smeared by 0.1 eV, and their lifetimes, which would smooth peaks and dips, are left out.", "A reflectance is a flat surface's at normal incidence, and the colour is that of its mirror reflection in daylight. They and ε are means over polarisations. The film is free-standing and has that mean ε, and the sunlight is AM1.5G. The sphere is far smaller than the wavelength, and a value for a range is a mean over photon energy. The dip is the lowest clear local minimum from 390 to 750 nm, and its place is only rough.", "The lowest plasmon is taken as the first energy at which ε₁ rises through zero with an ε₂ under 2, or under 5 if that zero is sharp. The strongest peak of energy loss can lie far higher. Over 8 eV ε₁ often grazes zero, so the plasmon can be many eV wide, and another zero could have counted. Its energy hasn't been tested against measurement."], "values": {"unscreened_plasma_energy_of_free_electrons_eV": 5.72, "least_unscreened_plasma_energy_over_polarisations_eV": 3.34, "polarisation_of_plasmon_and_onset": "along b", "lowest_plasmon_eV": 15.64, "interband_onset_eV": null, "reflectance_percent": {"450 nm": 66, "550 nm": 55, "633 nm": 55, "650 nm": 56}, "permittivity_at_633_nm": {"ε1": 0.25, "ε2": 19}, "dip_in_reflectance": {"wavelength_nm": 590, "reflectance_percent": 53}, "interband_ε2": {"0.5 eV": 66, "0.75 eV": 71, "1 eV": 54, "1.25 eV": 39, "1.5 eV": 24, "2 eV": 19, "3 eV": 31, "5 eV": 4.8}, "colour_CIELAB": {"L*": 79, "a*": 2, "b*": -9, "C*": 9}, "sunlight_absorbed_by_an_opaque_piece_percent": 33, "daylight_through_a_10_nm_film_percent": 18, "width_of_hyperbolic_range_eV": 0.0, "absorption_of_a_small_sphere_in_water_um2_per_um3": {"400 to 700 nm": 8.2, "700 to 1350 nm": 4.1}, "mean_interband_ε2_from_800_to_2500_nm": 52}, "structure": {"cell": {"a": 6.566, "b": 3.998, "c": 8.003}, "sites": [["Mg", "4c", 0.038, 0.25, 0.1743], ["Al", "4c", 0.1392, 0.25, 0.5674], ["Si", "4c", 0.2586, 0.25, 0.8783]], "relaxed_in": "r²SCAN", "starting_structure": "a calculated one from the Materials Project"}, "ground_state": {"method": "r²SCAN", "program": "dft", "energy_above_hull_meV_per_atom": 77, "magnetic_order": "none"}, "notes_on_the_results": {"notes": ["The free electrons' plasma energy is 5.72 eV (3.3 along a, 7.0 along b and 6.2 along c). The plasmon is given for light polarised along b, where the crystal conducts best. That polarisation's ε₁ first rises through zero at 1.96 eV, but with an ε₂ of 12 that is too damped to count as a plasmon. The lowest zero that is sharp, or has little loss, is the plasmon at 15.64 eV.", "Up to 8 eV, the mean ε₂ of the transitions between bands has local peaks of 75 at 0.6 eV and 35 at 2.7 eV. For light polarised along b, the ε₂ of the transitions between bands is already over 1 at 0.3 eV, the lowest energy that is looked at, so no onset is given. A clear window, in which it stays under 1 just above the plasmon, is looked for only where the plasmon lies under 5 eV.", "At 633 nm, by axis, ε is 15 + 21i along a, −0.16 + 12i along b and −14 + 24i along c. Depending on the polarisation, it reflects 50% along a, 45% along b and 69% along c, a contrast of 24 points.", "Between 0.5 and 5 eV, a small sphere of it in water absorbs with its most prominent peak at 1.96 eV, where its cross-section for each volume is 9.8 μm² per μm³ and ε is −0.12 + 12i for the polarisation that absorbs most. By 5 eV that cross-section has risen further, to 45. The sphere's plasmon needs ε₁ near −3.5 and a small ε₂.", "From 1.52 eV to 2.94 eV, ε₁ is negative for one polarisation and positive for another, and that is the widest of several such stretches. But to count as hyperbolic it has to be larger in size than ε₂ in both, and no such range is 0.05 eV wide. Within that stretch it comes nearest at 1.92 eV, where ε is 14 + 21i along a, −1.4 + 12i along b and −15 + 24i along c."]}, "run_times": {"this_property": ["r²SCAN single point with independent-particle optics (12 atoms, 280 k-points, 62 empty bands): 15 min on 4 vCPUs (AMD EPYC)."]}}